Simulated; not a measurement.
{"material": "amorphous P₀.₇Ti₀.₃O₂.₃₅ on Ge₇Sn", "family": "amorphous insulators on silicon, germanium and other cubic channels", "design": {"channel": "Ge7Sn", "host": "P", "guest": "Ti", "share": 0.3, "nitrogen": 0}, "what": "one cell of amorphous P₀.₇Ti₀.₃O₂.₃₅", "formula": "Ti10O75P22", "method": "Quenched from the melt with the learned potential PET-MAD, which also gave the vibrations, and relaxed with its cell in r²SCAN (our DFT code). The gap with vibrations is from one snapshot, so its difference from the gap at rest is noisy. A gap is at Γ. It passes over one filled level for every 20 anions, and up to as many empty ones that are spread over fewer than ten atoms. The optical permittivity is from r²SCAN in VASP.", "check_against_measurements": {"summary": "This method failed its check, against internal photoemission from one group on 12 channels and photoemission from seven groups on silicon. Between channels, a change in the insulator's conduction edge over the channel's valence edge was 0.68 eV off (root mean square), where 0.5 was allowed and predicting no change gives 0.70. A change of insulator was 0.69 eV off for electrons, against 0.64, and 0.87 for holes, against 0.92. Without silica, both were about twice as far off as predicting no change. Against internal photoemission, the conduction edges of insulators other than silica lay 0.5 eV too low on silicon, on average, and 0.5 eV too high on germanium. Barriers for holes were 0.7 eV too high on average, and Al₂O₃'s and HfO₂'s on silicon 0.9 to 2.3 eV too high. Nine of the alloy channels weren't compared, SiGe among them. The channel's gap, which the barrier for electrons subtracts, is unchecked, as are the density, the permittivity and the bonds.", "properties": {}}, "caveats": ["By our own rule, a cell is partly crystallised if its cations' strongest Bragg peak is over half a perfect crystal's. Glassy ones have 0.15 to 0.4 of it, and some lie between.", "The hybrid's gaps of these glasses can miss those of real films by about 2 eV either way. Silica's is 9.9 eV against a measured 8.9 (Afanas'ev and Stesmans, 2000)."], "quench_ps": 14.1, "partly_crystallised": false, "density_g_cm3": 2.117, "optical_permittivity_zz": 2.396, "gap_ev": {"r2scan": 2.861, "hse06": 4.171, "dielectric_dependent_pbe0": 6.717, "dielectric_dependent_pbe0_with_vibrations": 6.218}, "cations": {"P": {"anions_around": 4.0, "median_bond_angstrom": 1.543}, "Ti": {"anions_around": 5.4, "median_bond_angstrom": 1.953}}, "largest_force_left_ev_angstrom": 0.026, "structure_from_learned_potential": {"lattice_angstrom": [[12.487, 0.0, 0.0], [0.0, 12.487, 0.0], [0.0, 0.0, 12.487]], "sites_fractional": [["O", 0.086, 0.8489, 0.0922], ["O", 0.394, 0.9195, 0.2887], ["O", 0.0345, 0.8876, 0.6239], ["O", 0.1904, 0.982, 0.5796], ["P", 0.1053, 0.5298, 0.7477], ["P", 0.7187, 0.4209, 0.6244], ["P", 0.0977, 0.986, 0.6612], ["P", 0.0055, 0.2046, 0.5947], ["P", 0.9308, 0.0407, 0.1859], ["P", 0.4043, 0.2591, 0.8706], ["O", 0.7535, 0.6895, 0.3507], ["O", 0.4252, 0.3373, 0.9719], ["O", 0.9384, 0.1189, 0.8557], ["O", 0.7168, 0.1669, 0.9103], ["O", 0.5944, 0.9407, 0.2994], ["O", 0.5356, 0.6841, 0.6826], ["O", 0.3532, 0.6571, 0.339], ["P", 0.1328, 0.9551, 0.0982], ["O", 0.4315, 0.8288, 0.7475], ["O", 0.472, 0.4883, 0.6736], ["O", 0.3369, 0.1699, 0.9165], ["O", 0.6726, 0.2125, 0.4501], ["O", 0.3715, 0.6329, 0.8547], ["P", 0.2782, 0.8856, 0.2667], ["O", 0.1664, 0.4269, 0.7397], ["O", 0.1661, 0.6111, 0.826], ["O", 0.6258, 0.3578, 0.3232], ["O", 0.563, 0.7053, 0.0021], ["O", 0.5709, 0.3146, 0.1167], ["O", 0.1115, 0.2636, 0.5814], ["O", 0.1123, 0.1735, 0.9418], ["O", 0.9342, 0.9308, 0.2556], ["Ti", 0.9135, 0.3778, 0.7701], ["Ti", 0.8302, 0.0837, 0.955], ["Ti", 0.5769, 0.4407, 0.2072], ["O", 0.9024, 0.1304, 0.2556], ["O", 0.0025, 0.3184, 0.8759], ["O", 0.8352, 0.439, 0.645], ["O", 0.6409, 0.8184, 0.8386], ["Ti", 0.5212, 0.7325, 0.8451], ["O", 0.0238, 0.0878, 0.6369], ["P", 0.9469, 0.9337, 0.382], ["O", 0.2859, 0.669, 0.6785], ["O", 0.5156, 0.343, 0.4891], ["O", 0.1543, 0.6465, 0.3023], ["O", 0.1825, 0.7298, 0.5184], ["O", 0.6633, 0.5318, 0.6489], ["Ti", 0.1163, 0.8757, 0.484], ["P", 0.6729, 0.6642, 0.272], ["O", 0.9919, 0.5169, 0.7823], ["O", 0.5499, 0.6779, 0.3142], ["P", 0.5967, 0.788, 0.0824], ["P", 0.3621, 0.8699, 0.8384], ["O", 0.7958, 0.3521, 0.8364], ["O", 0.7798, 0.9578, 0.8909], ["Ti", 0.2294, 0.295, 0.6846], ["Ti", 0.801, 0.1187, 0.4808], ["O", 0.326, 0.9827, 0.8299], ["P", 0.2523, 0.6535, 0.2394], ["O", 0.4778, 0.5589, 0.4618], ["O", 0.4816, 0.0472, 0.1553], ["Ti", 0.6651, 0.2746, 0.8352], ["O", 0.8453, 0.9785, 0.4306], ["O", 0.2221, 0.8788, 0.3729], ["O", 0.2773, 0.5423, 0.5299], ["O", 0.9363, 0.1979, 0.4948], ["Ti", 0.215, 0.0824, 0.8736], ["P", 0.9962, 0.2063, 0.9267], ["O", 0.674, 0.5487, 0.224], ["O", 0.921, 0.2035, 0.0227], ["P", 0.626, 0.3222, 0.4392], ["O", 0.1924, 0.9979, 0.0001], ["O", 0.4614, 0.4991, 0.2756], ["O", 0.0478, 0.9983, 0.4153], ["P", 0.7368, 0.8447, 0.9164], ["P", 0.5334, 0.3798, 0.0186], ["O", 0.1232, 0.9915, 0.7795], ["P", 0.5064, 0.9552, 0.2232], ["P", 0.2155, 0.6331, 0.578], ["P", 0.4586, 0.5985, 0.349], ["O", 0.2246, 0.9694, 0.1917], ["O", 0.8128, 0.7577, 0.9294], ["O", 0.3449, 0.3264, 0.7894], ["O", 0.5753, 0.573, 0.832], ["P", 0.274, 0.6749, 0.8036], ["O", 0.2924, 0.5869, 0.1522], ["O", 0.7751, 0.0962, 0.6045], ["Ti", 0.4116, 0.4432, 0.5472], ["O", 0.1088, 0.5883, 0.6355], ["O", 0.662, 0.3309, 0.6826], ["O", 0.5058, 0.8433, 0.1423], ["O", 0.2776, 0.7794, 0.2042], ["P", 0.5591, 0.5702, 0.7119], ["O", 0.8586, 0.0152, 0.0889], ["O", 0.0512, 0.047, 0.1388], ["O", 0.5212, 0.4902, 0.0678], ["O", 0.674, 0.738, 0.1693], ["O", 0.2504, 0.7939, 0.8319], ["O", 0.3237, 0.3368, 0.5776], ["O", 0.5148, 0.2261, 0.8294], ["O", 0.9842, 0.8224, 0.4206], ["O", 0.7048, 0.4052, 0.4999], ["O", 0.6168, 0.3775, 0.9298], ["O", 0.9419, 0.2613, 0.683], ["O", 0.2156, 0.1716, 0.7453], ["O", 0.6692, 0.8735, 0.0279], ["O", 0.4227, 0.8313, 0.9359]]}, "structure_after_r2scan": {"lattice_angstrom": [[12.242, -0.408, -0.64], [-0.408, 12.135, -0.531], [-0.64, -0.531, 12.531]], "sites_fractional": [["O", 0.1476, 0.8194, 0.0384], ["O", 0.4104, 0.9462, 0.3062], ["O", 0.0399, 0.8647, 0.6039], ["O", 0.1869, 0.9901, 0.5817], ["P", 0.1012, 0.5393, 0.7339], ["P", 0.7049, 0.4116, 0.634], ["P", 0.0943, 0.9768, 0.6552], ["P", 0.9585, 0.174, 0.5974], ["P", 0.9966, 0.0525, 0.1748], ["P", 0.4133, 0.2904, 0.8646], ["O", 0.69, 0.7379, 0.4103], ["O", 0.4528, 0.3915, 0.9541], ["O", 0.9468, 0.1071, 0.8641], ["O", 0.7279, 0.1705, 0.9123], ["O", 0.6132, 0.9876, 0.3359], ["O", 0.5417, 0.6824, 0.6989], ["O", 0.3, 0.6081, 0.3121], ["P", 0.1695, 0.9376, 0.0658], ["O", 0.4527, 0.8404, 0.7583], ["O", 0.4691, 0.4799, 0.6576], ["O", 0.3483, 0.207, 0.9205], ["O", 0.6401, 0.1929, 0.464], ["O", 0.3697, 0.6511, 0.85], ["P", 0.2913, 0.8934, 0.2714], ["O", 0.1753, 0.4467, 0.7293], ["O", 0.16, 0.64, 0.8137], ["O", 0.5891, 0.3269, 0.3296], ["O", 0.5458, 0.7137, 0.0227], ["O", 0.5675, 0.3173, 0.1075], ["O", 0.0584, 0.259, 0.6016], ["O", 0.1361, 0.1767, 0.9474], ["O", 0.9692, 0.9399, 0.2296], ["Ti", 0.9153, 0.3608, 0.7576], ["Ti", 0.8489, 0.1042, 0.9703], ["Ti", 0.5701, 0.4264, 0.2266], ["O", 0.0564, 0.1399, 0.2475], ["O", 0.0337, 0.3051, 0.8437], ["O", 0.8272, 0.4204, 0.6371], ["O", 0.6635, 0.8004, 0.8811], ["Ti", 0.5242, 0.7368, 0.8598], ["O", 0.0035, 0.064, 0.6382], ["P", 0.9505, 0.9307, 0.3519], ["O", 0.276, 0.6897, 0.6709], ["O", 0.4711, 0.3085, 0.4799], ["O", 0.1212, 0.6779, 0.2377], ["O", 0.1717, 0.718, 0.4957], ["O", 0.67, 0.5276, 0.6801], ["Ti", 0.1168, 0.8715, 0.47], ["P", 0.6325, 0.6732, 0.3176], ["O", 0.9911, 0.5124, 0.7675], ["O", 0.4986, 0.6692, 0.3156], ["P", 0.6009, 0.7892, 0.1146], ["P", 0.3898, 0.8979, 0.8425], ["O", 0.8162, 0.3593, 0.8426], ["O", 0.7929, 0.9574, 0.9412], ["Ti", 0.2074, 0.2946, 0.6819], ["Ti", 0.7381, 0.057, 0.4459], ["O", 0.3584, 0.0119, 0.8251], ["P", 0.2272, 0.6583, 0.2001], ["O", 0.4376, 0.5241, 0.4358], ["O", 0.5002, 0.0731, 0.182], ["Ti", 0.6764, 0.2806, 0.8441], ["O", 0.836, 0.9587, 0.3665], ["O", 0.2307, 0.8927, 0.3694], ["O", 0.2586, 0.5335, 0.5291], ["O", 0.8861, 0.1518, 0.4931], ["Ti", 0.2331, 0.0925, 0.8708], ["P", 0.0213, 0.2116, 0.9182], ["O", 0.6532, 0.5487, 0.3], ["O", 0.9558, 0.2403, 0.0121], ["P", 0.5862, 0.2965, 0.4452], ["O", 0.235, 0.0034, 0.9921], ["O", 0.4331, 0.4735, 0.2419], ["O", 0.0441, 0.0004, 0.4234], ["P", 0.7612, 0.8396, 0.9686], ["P", 0.5673, 0.4044, 0.0239], ["O", 0.1295, 0.9844, 0.7751], ["P", 0.52, 0.9826, 0.2483], ["P", 0.2013, 0.6312, 0.5675], ["P", 0.414, 0.568, 0.3273], ["O", 0.237, 0.9662, 0.1865], ["O", 0.8457, 0.7633, 0.9868], ["O", 0.3469, 0.3415, 0.7771], ["O", 0.5633, 0.5671, 0.8427], ["P", 0.2736, 0.6996, 0.7966], ["O", 0.261, 0.5949, 0.107], ["O", 0.7214, 0.0024, 0.5545], ["Ti", 0.3815, 0.4228, 0.5354], ["O", 0.0929, 0.59, 0.6207], ["O", 0.6527, 0.3205, 0.6912], ["O", 0.525, 0.8654, 0.1726], ["O", 0.3063, 0.7788, 0.2161], ["P", 0.5576, 0.5652, 0.7219], ["O", 0.8851, 0.0756, 0.1153], ["O", 0.0623, 0.0041, 0.0789], ["O", 0.5806, 0.511, 0.096], ["O", 0.6528, 0.7204, 0.2052], ["O", 0.2677, 0.8237, 0.8296], ["O", 0.2835, 0.3207, 0.5654], ["O", 0.5199, 0.2457, 0.8311], ["O", 0.9857, 0.8151, 0.3789], ["O", 0.6575, 0.4007, 0.5126], ["O", 0.6583, 0.3905, 0.952], ["O", 0.8875, 0.2186, 0.6842], ["O", 0.2095, 0.1726, 0.7442], ["O", 0.6967, 0.8633, 0.0791], ["O", 0.4506, 0.8681, 0.9454]]}, "run_times": ["r²SCAN and HSE06 on the channel's crystal in our DFT code (8 atoms): 55 s on 16 vCPUs (Intel Xeon).", "melt, quench and vibrations of the glass with PET-MAD, 6 runs (107 atoms): 1,302 to 2,799 s each on 4 vCPUs (AMD EPYC, Intel Xeon).", "r²SCAN relaxation of the glass in our DFT code, 6 runs (107 atoms): 359 to 962 s each on 16 vCPUs (AMD EPYC).", "levels of the glass in our DFT code, once with HSE06 and twice with dielectric-dependent PBE0, 6 runs (107 atoms): 219 to 554 s each on 16 vCPUs (AMD EPYC, Intel Xeon).", "melt and quench of the insulator on the channel with PET-MAD, 10 runs (238 atoms): 815 to 1,969 s each on 16 vCPUs (AMD EPYC, Intel Xeon).", "r²SCAN relaxation of the stack in our DFT code, 10 runs (238 atoms): 345 to 778 s each on 16 vCPUs (AMD EPYC, Intel Xeon)."]}